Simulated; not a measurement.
{"material": "amorphous Al₀.₆Zr₀.₄O₁.₇ on GaN", "family": "amorphous insulators on GaN and silicon carbide", "design": {"channel": "GaN", "host": "Al", "guest": "Zr", "share": 0.4, "nitrogen": 0}, "what": "one cell of amorphous Al₀.₆Zr₀.₄O₁.₇", "formula": "Al24Zr16O68", "method": "Quenched from the melt with the learned potential PET-MAD, which also gave the vibrations, and relaxed with its cell in r²SCAN (our DFT code). The gap with vibrations is from one snapshot, so its difference from the gap at rest is noisy. A gap is at Γ. It passes over one filled level for every 20 anions, and up to as many empty ones that are spread over fewer than ten atoms. The optical permittivity is from r²SCAN in VASP.", "check_against_measurements": {"summary": "Barriers for holes were compared with 18 photoemission values from three groups, mostly of simple oxides on GaN. A change of insulator within one group's values was 0.63 eV off, against 1.03 eV for predicting no change, but among the metal oxides alone it was hardly better than predicting no change. Barriers for electrons failed the same check (1.6 eV off, no better than no change), and oxynitrides, the interface's own dipole and the other properties are unchecked.", "properties": {"barrier for holes": {"bar": "missed, with an error in a change of 0.63 eV, where 0.5 was allowed and predicting no change gives 1.03", "least_change_taken_as_resolved": "0.65 eV"}}, "failed": {"barrier for electrons": "an error in a change of 1.63 eV, against a bar of 0.50 and 1.60 for predicting no change"}}, "known_limit": "Against 12 measured cases on GaN and SiC, ten of this method's conduction edges were within about 0.8 eV, as often high as low. MgO's was about 3 eV too low, and that of an oxide of Al and Ti 1.5 eV too high. So a change in the barrier for electrons between insulators was no better than predicting none.", "caveats": ["By our own rule, a cell is partly crystallised if its cations' strongest Bragg peak is over half a perfect crystal's. Glassy ones have 0.15 to 0.4 of it, and some lie between.", "The hybrid's gaps of these glasses can miss those of real films by about 2 eV either way. Silica's is 9.9 eV against a measured 8.9 (Afanas'ev and Stesmans, 2000), and MgO's barriers on GaN are 2.3 eV for holes and 0.1 for electrons, against a measured 1.2 and 2.8 (Supardan and colleagues, 2019)."], "quench_ps": 13.8, "partly_crystallised": false, "density_g_cm3": 4.076, "optical_permittivity_zz": 3.464, "gap_ev": {"r2scan": 4.524, "hse06": 5.57, "dielectric_dependent_pbe0": 6.715, "dielectric_dependent_pbe0_with_vibrations": 6.512}, "cations": {"Al": {"anions_around": 4.625, "median_bond_angstrom": 1.817}, "Zr": {"anions_around": 6.375, "median_bond_angstrom": 2.123}}, "largest_force_left_ev_angstrom": 0.049, "structure_from_learned_potential": {"lattice_angstrom": [[10.943, 0.0, 0.0], [0.0, 10.943, 0.0], [0.0, 0.0, 10.943]], "sites_fractional": [["Zr", 0.5697, 0.1622, 0.1582], ["Al", 0.8784, 0.0209, 0.7477], ["Zr", 0.1276, 0.8988, 0.3786], ["O", 0.7922, 0.8946, 0.7022], ["Al", 0.6347, 0.0413, 0.4261], ["O", 0.5503, 0.7206, 0.4224], ["Al", 0.2586, 0.6071, 0.2547], ["Zr", 0.4845, 0.4661, 0.1788], ["O", 0.6306, 0.818, 0.878], ["O", 0.4215, 0.6417, 0.228], ["O", 0.1633, 0.7301, 0.6558], ["Zr", 0.8488, 0.6552, 0.9431], ["O", 0.5409, 0.2836, 0.7195], ["O", 0.5406, 0.4547, 0.4877], ["O", 0.6391, 0.577, 0.2839], ["O", 0.8193, 0.2663, 0.0187], ["Zr", 0.1282, 0.5957, 0.9955], ["O", 0.0285, 0.7407, 0.9585], ["Al", 0.6701, 0.8611, 0.0497], ["Zr", 0.3775, 0.4399, 0.5934], ["Al", 0.6382, 0.5814, 0.4495], ["Al", 0.3671, 0.9752, 0.3099], ["O", 0.0048, 0.4112, 0.7213], ["O", 0.3504, 0.1946, 0.8852], ["Zr", 0.5362, 0.6554, 0.8914], ["O", 0.1019, 0.2148, 0.802], ["O", 0.4383, 0.542, 0.7576], ["Al", 0.7628, 0.5073, 0.2057], ["Al", 0.7065, 0.3766, 0.9557], ["O", 0.1608, 0.6631, 0.3692], ["O", 0.5696, 0.7256, 0.0753], ["O", 0.1761, 0.2131, 0.2746], ["O", 0.7002, 0.0934, 0.787], ["O", 0.7639, 0.4089, 0.5719], ["O", 0.3015, 0.834, 0.4059], ["Zr", 0.8424, 0.9501, 0.2789], ["O", 0.3134, 0.454, 0.277], ["Al", 0.7464, 0.1335, 0.9472], ["O", 0.1184, 0.2192, 0.5398], ["Al", 0.127, 0.8843, 0.6942], ["Zr", 0.2032, 0.3504, 0.1583], ["O", 0.59, 0.8698, 0.6218], ["O", 0.6262, 0.1856, 0.5004], ["O", 0.4928, 0.0104, 0.8085], ["O", 0.8608, 0.4763, 0.3273], ["Zr", 0.346, 0.402, 0.8969], ["Al", 0.2096, 0.1119, 0.8657], ["O", 0.7483, 0.6617, 0.5388], ["O", 0.8709, 0.6489, 0.766], ["O", 0.8596, 0.6188, 0.1418], ["O", 0.8254, 0.835, 0.0046], ["Al", 0.3788, 0.9015, 0.828], ["O", 0.4233, 0.0994, 0.2152], ["O", 0.2367, 0.6964, 0.1165], ["O", 0.3724, 0.2832, 0.476], ["O", 0.7558, 0.9342, 0.453], ["O", 0.1898, 0.9661, 0.2235], ["O", 0.4456, 0.8644, 0.2116], ["O", 0.2638, 0.0468, 0.4246], ["O", 0.9621, 0.8044, 0.3165], ["O", 0.1811, 0.4063, 0.973], ["Al", 0.1058, 0.0948, 0.1546], ["O", 0.3366, 0.6245, 0.5583], ["O", 0.3846, 0.7991, 0.9479], ["Al", 0.0077, 0.0989, 0.5265], ["Al", 0.5657, 0.7433, 0.2531], ["Al", 0.2385, 0.2001, 0.4268], ["O", 0.6995, 0.8411, 0.2191], ["O", 0.5964, 0.2381, 0.958], ["O", 0.3789, 0.3326, 0.0852], ["O", 0.2387, 0.5899, 0.8526], ["O", 0.0096, 0.9282, 0.7892], ["O", 0.4923, 0.9711, 0.4263], ["Al", 0.3879, 0.7619, 0.1032], ["Zr", 0.9788, 0.3144, 0.9169], ["Al", 0.1594, 0.6136, 0.5267], ["Zr", 0.4372, 0.8148, 0.5246], ["O", 0.6653, 0.4258, 0.107], ["O", 0.9582, 0.0127, 0.1429], ["O", 0.9813, 0.0482, 0.3766], ["O", 0.3987, 0.7866, 0.7176], ["O", 0.6615, 0.0269, 0.0403], ["O", 0.2434, 0.9722, 0.7763], ["O", 0.6912, 0.0878, 0.28], ["O", 0.7904, 0.3384, 0.8145], ["O", 0.1075, 0.5195, 0.1861], ["Al", 0.7367, 0.8219, 0.5688], ["Al", 0.131, 0.3287, 0.6656], ["Al", 0.5294, 0.2976, 0.4335], ["Zr", 0.7202, 0.26, 0.6607], ["O", 0.2839, 0.3531, 0.7273], ["O", 0.1493, 0.036, 0.9965], ["O", 0.19, 0.4547, 0.5554], ["O", 0.0657, 0.2406, 0.0758], ["O", 0.6864, 0.5461, 0.9082], ["O", 0.5492, 0.3121, 0.2774], ["Al", 0.6379, 0.9357, 0.7631], ["Al", 0.3028, 0.6582, 0.7223], ["O", 0.4459, 0.5312, 0.0006], ["O", 0.8869, 0.1329, 0.6294], ["Al", 0.5035, 0.1716, 0.8314], ["Zr", 0.9914, 0.9265, 0.9775], ["Zr", 0.9765, 0.611, 0.3032], ["Zr", 0.8868, 0.5295, 0.6346], ["O", 0.9618, 0.4977, 0.9596], ["O", 0.9957, 0.5988, 0.504], ["O", 0.078, 0.9535, 0.5603], ["O", 0.8915, 0.0739, 0.9033]]}, "structure_after_r2scan": {"lattice_angstrom": [[11.161, -0.124, -0.161], [-0.124, 10.623, -0.001], [-0.161, -0.001, 10.982]], "sites_fractional": [["Zr", 0.5795, 0.1719, 0.1562], ["Al", 0.8752, 0.022, 0.7482], ["Zr", 0.1315, 0.8874, 0.3758], ["O", 0.7893, 0.89, 0.7012], ["Al", 0.6389, 0.0428, 0.4182], ["O", 0.549, 0.7246, 0.4202], ["Al", 0.2837, 0.6507, 0.2814], ["Zr", 0.4751, 0.4638, 0.1858], ["O", 0.6326, 0.817, 0.8734], ["O", 0.4363, 0.6474, 0.2221], ["O", 0.1559, 0.7213, 0.6622], ["Zr", 0.853, 0.6507, 0.9455], ["O", 0.5435, 0.2818, 0.7161], ["O", 0.5335, 0.4581, 0.495], ["O", 0.6402, 0.5747, 0.2872], ["O", 0.8184, 0.2697, 0.028], ["Zr", 0.132, 0.6009, 0.0012], ["O", 0.0297, 0.7452, 0.9655], ["Al", 0.6769, 0.8612, 0.0471], ["Zr", 0.3703, 0.4432, 0.5922], ["Al", 0.6328, 0.5828, 0.4503], ["Al", 0.3699, 0.9727, 0.2873], ["O", 0.0023, 0.4072, 0.7161], ["O", 0.3506, 0.1975, 0.8896], ["Zr", 0.5449, 0.6483, 0.8901], ["O", 0.1046, 0.218, 0.81], ["O", 0.4359, 0.5571, 0.7537], ["Al", 0.7534, 0.4951, 0.2094], ["Al", 0.7053, 0.3733, 0.9606], ["O", 0.1498, 0.6681, 0.3717], ["O", 0.5763, 0.7245, 0.0692], ["O", 0.1816, 0.2115, 0.2855], ["O", 0.7112, 0.087, 0.7858], ["O", 0.7591, 0.4079, 0.5741], ["O", 0.3138, 0.8089, 0.3628], ["Zr", 0.8481, 0.9538, 0.2777], ["O", 0.3068, 0.4791, 0.2866], ["Al", 0.7507, 0.1355, 0.9455], ["O", 0.1273, 0.2042, 0.5491], ["Al", 0.1224, 0.8801, 0.6993], ["Zr", 0.1947, 0.3627, 0.1745], ["O", 0.5881, 0.8722, 0.6142], ["O", 0.6236, 0.1827, 0.5026], ["O", 0.4965, 0.0143, 0.8039], ["O", 0.8573, 0.4633, 0.3256], ["Zr", 0.3329, 0.4074, 0.9051], ["Al", 0.2092, 0.1136, 0.8736], ["O", 0.7461, 0.6611, 0.5383], ["O", 0.8677, 0.6461, 0.7685], ["O", 0.846, 0.6079, 0.1384], ["O", 0.8281, 0.8366, 0.0028], ["Al", 0.379, 0.9068, 0.8205], ["O", 0.4306, 0.1051, 0.2014], ["O", 0.2481, 0.6976, 0.1213], ["O", 0.3705, 0.2768, 0.4831], ["O", 0.7571, 0.936, 0.4495], ["O", 0.1923, 0.9661, 0.225], ["O", 0.4561, 0.8714, 0.1902], ["O", 0.2758, 0.0251, 0.43], ["O", 0.9618, 0.803, 0.3085], ["O", 0.1761, 0.409, 0.983], ["Al", 0.1076, 0.0983, 0.1615], ["O", 0.3266, 0.6287, 0.5533], ["O", 0.3906, 0.7908, 0.9317], ["Al", 0.0088, 0.0895, 0.53], ["Al", 0.5723, 0.7469, 0.249], ["Al", 0.2415, 0.184, 0.4373], ["O", 0.705, 0.8417, 0.2173], ["O", 0.5966, 0.2351, 0.9536], ["O", 0.3618, 0.3392, 0.0966], ["O", 0.2395, 0.5904, 0.8558], ["O", 0.007, 0.9312, 0.788], ["O", 0.4957, 0.9731, 0.4083], ["Al", 0.3995, 0.7567, 0.0886], ["Zr", 0.9771, 0.3104, 0.9222], ["Al", 0.1505, 0.6093, 0.5282], ["Zr", 0.4343, 0.8253, 0.5128], ["O", 0.6514, 0.4059, 0.1139], ["O", 0.9619, 0.014, 0.1443], ["O", 0.989, 0.0459, 0.3771], ["O", 0.3814, 0.8075, 0.6951], ["O", 0.6713, 0.0289, 0.0412], ["O", 0.2383, 0.9729, 0.7861], ["O", 0.6977, 0.0968, 0.2785], ["O", 0.7904, 0.3312, 0.8211], ["O", 0.0875, 0.5199, 0.1801], ["Al", 0.7329, 0.8236, 0.5655], ["Al", 0.1298, 0.3255, 0.6697], ["Al", 0.5238, 0.296, 0.4433], ["Zr", 0.7176, 0.2566, 0.6636], ["O", 0.2841, 0.3565, 0.7298], ["O", 0.1491, 0.0411, 0.0039], ["O", 0.1843, 0.4483, 0.5549], ["O", 0.0614, 0.2451, 0.088], ["O", 0.6899, 0.5383, 0.9143], ["O", 0.5396, 0.3133, 0.2886], ["Al", 0.6381, 0.9345, 0.7586], ["Al", 0.3016, 0.6643, 0.7237], ["O", 0.4499, 0.5294, 0.0002], ["O", 0.8906, 0.1293, 0.6258], ["Al", 0.4964, 0.1782, 0.8314], ["Zr", 0.9915, 0.9326, 0.978], ["Zr", 0.9713, 0.6028, 0.2984], ["Zr", 0.8862, 0.5295, 0.6336], ["O", 0.9661, 0.4989, 0.9562], ["O", 0.9908, 0.5948, 0.5014], ["O", 0.082, 0.9406, 0.5573], ["O", 0.8987, 0.088, 0.9023]]}, "run_times": ["r²SCAN and HSE06 on the channel's crystal in our DFT code (4 atoms): 11 s on 16 vCPUs (Intel Xeon).", "melt, quench and vibrations of the glass with PET-MAD, 6 runs (108 atoms): 985 to 3,198 s each on 4 vCPUs (AMD EPYC, Intel Xeon).", "r²SCAN relaxation of the glass in our DFT code, 6 runs (108 atoms): 69 to 282 s each on 16 vCPUs (AMD EPYC, Intel Xeon).", "levels of the glass in our DFT code, once with HSE06 and twice with dielectric-dependent PBE0, 6 runs (108 atoms): 236 to 320 s each on 16 vCPUs (AMD EPYC).", "melt and quench of the insulator on the channel with PET-MAD, 10 runs (293 atoms): 756 to 1,630 s each on 16 vCPUs (AMD EPYC, Intel Xeon).", "r²SCAN relaxation of the stack in our DFT code, 10 runs (383 atoms): 380 to 723 s each on 16 vCPUs (AMD EPYC, Intel Xeon)."]}